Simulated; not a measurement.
{"material": "A free film of θ (C2/m) Al2O3 with (100) faces, 6 layers of cations thick, at its crystal's own lattice, bare", "series": ["A free film of Al2O3, about 1.5 nm thick, at its crystal's own lattice, bare. What changes is the phase and its face.", "A free film of θ (C2/m) Al2O3 with (100) faces, at its crystal's own lattice, bare. What changes is the thickness.", "A free film of θ (C2/m) Al2O3 with (100) faces, 6 layers of cations thick, bare. What changes is the strain."], "method": "Plane-wave PAW DFT in VASP 6.6.1, with static nuclei and a 600 eV cutoff, on a neutral periodic film of Al12O18 with 14 Å of vacuum and a dipole correction. It was cut from the crystal's r²SCAN+rVV10 structure (indexed on a cell of 11.771, 2.904 and 5.610 Å at 90.0°, 104.0° and 90.0°), with a face of 2.904 × 5.610 Å at 90.0°. Energies are on a 3×2 k-mesh that is shifted off Γ. Levels are on a 4×2 one with Γ, which can miss a band's edge, and so are HSE06's energies, as differences from r²SCAN+rVV10's. One-shot HSE06 is HSE06's energy and levels on r²SCAN+rVV10's orbitals, without self-consistency. There is no vibrational energy, substrate or electrode. The learned potential PET-MAD, with an electrostatic term of ours, relaxed 222 arrangements of a face on 2 cuts between the layers of cations, with the inside held, and then 10 whole films. It also relaxed 1 start made from the forms that like films take at another thickness or strain, in a smaller cell or in a like compound. With steps from PET-MAD, r²SCAN+rVV10 relaxed 1 structure. No larger cell was searched, and no other phase unless this film or a like one fell into it. Every atom was free, with no symmetry. The other functionals' values are single points on that structure and on its crystal's. By our own marks, a film keeps its phase if at most a twentieth of its middle layers' bonds break, as few are new, and as vectors they lie within 0.35 Å of the crystal's on average. A bond that moves by over 1.2 Å counts as broken.", "known_errors": ["r²SCAN+rVV10's bare surface energies, as means over Wulff shapes, against 17 measured on oxides, nearly all by calorimetry on powders: 28% off on average (our mark is 25%), and 7 are too large in size; the changes between them are 79% off (mark 50%), and 37 of 49 go the right way. This missed our marks. The measurements disagree too: monoclinic ZrO2 has 3.45 J/m² by its heat of solution (Radha et al., 2009), and 1.93 by that of adsorbing water (Drazin and Castro, 2015).", "r²SCAN+rVV10's shifts of the outer atoms, against 18 from diffraction on TiO2, Al2O3, MgO and ZnO: 64% off on average (our mark is 40%), and 12 are too large in size; 16 of 18 have the right sign. This missed our marks.", "The crystals' ionisation energies in HSE06, one-shot or self-consistent, against 9 from photoemission on oxides and GaN: 7% off on average (our mark is 10%), and 3 are too large in size; the changes between them are 71% off (mark 50%), and 24 of 27 go the right way. This missed our marks.", "A search with twice the effort, from another seed, found a lower form, by over 0.02 J/m², in 0 of 40 bare films that keep their phase. The largest gain was 0.00 J/m², or 0% of their mean surface energy.", "The records give the forms so found, but a film with no such start may have missed as much.", "In PBEsol, Quantum ESPRESSO's energies for each area differ from VASP's by 1.1% on average, in 82 of our bare films.", "On average over the 27 of our bare Al2O3 films that had both, one-shot HSE06 differs from self-consistent HSE06 by 0.2% in the energy for each area, +0.06 eV (+0.8%) in the ionisation energy and -0.01 eV (-0.2%) in the gap."], "thickness_at_the_crystal's_density_nm": 1.71, "r²SCAN+rVV10_phase": "Of the 28 bonds that its middle has as cut, it has broken 0, and it has made 0 new. As vectors they lie 0.02 Å from the crystal's. The coordination there is 4.9. So it keeps its phase.", "energies": {"about": "The film's energy over that of its crystal, for the area of its two faces, so it's their mean.", "surface_energy_J_per_m2": {"r²SCAN+rVV10": 0.998, "r²SCAN": 0.797, "PBEsol": 0.73, "LDA": 0.913, "one-shot HSE06": 0.676, "HSE06": 0.675, "spread_as_percent_of_the_main_value": 32}, "the_compound's_usual_phase": "α (corundum, R-3c)", "the_film's_energy_over_that_phase's_crystal_meV_per_cation": {"r²SCAN+rVV10": 246.0, "r²SCAN": 189.6, "PBEsol": 218.4, "LDA": 282.6, "one-shot HSE06": 159.6, "HSE06": 159.2}, "its_own_crystal's_part_of_that_meV_per_cation": {"r²SCAN+rVV10": 76.9, "r²SCAN": 54.6, "PBEsol": 94.7, "LDA": 127.8, "one-shot HSE06": 45.1, "HSE06": 44.9}}, "r²SCAN+rVV10_stress": {"about": "The film's stress beyond its crystal's, as the mean of its two faces. It's positive where a face would shrink, and x is along the cell's first axis.", "surface_stress_N_per_m": {"xx": 4.02, "yy": 2.0, "xy": 0.0}}, "levels_eV": {"the_top's_vacuum_over_the_bottom's": {"r²SCAN+rVV10": 0.0, "r²SCAN": 0.0, "PBEsol": 0.0, "LDA": 0.0, "HSE06": 0.0}, "about_the_edges": "Against the vacuum beside each face. The film's own edges are its last filled and first empty levels, wherever in the film they lie. The crystal's edges are those of the bulk, placed by the mean potential at the middle layers' cations, so they leave out surface states and confinement.", "the_film's_own_edges": {"r²SCAN+rVV10": {"top": {"ionisation_energy": 7.12, "electron_affinity": 1.92}, "bottom": {"ionisation_energy": 7.12, "electron_affinity": 1.92}, "gap": 5.21}, "one-shot HSE06": {"top": {"ionisation_energy": 7.97, "electron_affinity": 1.81}, "bottom": {"ionisation_energy": 7.97, "electron_affinity": 1.8}, "gap": 6.16}, "HSE06": {"top": {"ionisation_energy": 7.9, "electron_affinity": 1.73}, "bottom": {"ionisation_energy": 7.9, "electron_affinity": 1.73}, "gap": 6.17}}, "the_crystal's_edges": {"r²SCAN+rVV10": {"top": {"ionisation_energy": 7.03, "electron_affinity": 1.47}, "bottom": {"ionisation_energy": 7.03, "electron_affinity": 1.47}, "gap": 5.56}, "one-shot HSE06": {"top": {"ionisation_energy": 7.88, "electron_affinity": 1.31}, "bottom": {"ionisation_energy": 7.88, "electron_affinity": 1.31}, "gap": 6.57}, "HSE06": {"top": {"ionisation_energy": 7.81, "electron_affinity": 1.2}, "bottom": {"ionisation_energy": 7.81, "electron_affinity": 1.2}, "gap": 6.61}}}, "r²SCAN+rVV10_structure": {"about": "Coordinations are Hoppe's effective ones, with their weighted bond lengths. An anion's charge is Bader's, with its hydrogens'. A face's anions are those down to 1.2 Å under its outer layer of cations.", "space_group_within_0.05_A": "P2/m", "its_cut_leaves_two_like_faces": true, "the_crystal": {"coordination": 4.9, "bond_A": 1.85, "bader_charge_e": 2.5, "anions": ["4 O on 3 cations at 1.81 Å, -1.66 e", "2 O on 4 cations at 1.93 Å, -1.68 e"]}, "layers_of_cations_from_the_top": {"coordination": [4.5, 4.9, 4.9, 4.9, 4.9, 4.5], "bond_A": [1.839, 1.848, 1.851, 1.851, 1.848, 1.839], "bader_charge_e": [2.5, 2.51, 2.5, 2.5, 2.51, 2.5]}, "spacings_between_them_A": [2.838, 2.843, 2.842, 2.843, 2.838], "their_changes_from_the_crystal's_percent": [-0.1, -0.9, 0.0, -0.9, -0.1], "each_face's_anions_and_any_foreign_ones_inside": {"top": ["2 O on 3 cations at 1.87 Å, -1.66 e"], "bottom": ["2 O on 3 cations at 1.87 Å, -1.66 e"]}, "cell_A": [[2.904, 0.0, 0.0], [0.0, 5.61, 0.0], [0.0, 0.0, 29.3]], "fractional_positions": {"O": "0.4984 0.6861 0.7610; 0.4983 0.2507 0.7602; 0.9984 0.9643 0.6980; 0.9984 0.4734 0.6903; 0.4984 0.1887 0.6308; 0.4984 0.7426 0.6272; 0.9984 0.9504 0.5672; 0.9984 0.5008 0.5634; 0.4985 0.2156 0.5021; 0.4985 0.7317 0.4979; 0.9985 0.4464 0.4366; 0.9985 0.9968 0.4328; 0.4986 0.2047 0.3728; 0.4986 0.7585 0.3692; 0.9986 0.4738 0.3097; 0.9986 0.9829 0.3020; 0.4986 0.6965 0.2398; 0.4986 0.2611 0.2390", "Al": "0.9984 0.4691 0.7523; 0.4984 0.9674 0.7325; 0.4984 0.4669 0.6573; 0.9984 0.9805 0.6338; 0.4984 0.7126 0.5613; 0.9985 0.2237 0.5357; 0.9985 0.7236 0.4643; 0.4985 0.2347 0.4387; 0.9986 0.9668 0.3662; 0.4986 0.4803 0.3427; 0.4986 0.9798 0.2675; 0.9986 0.4781 0.2477"}}, "run_times": ["a crystal's r²SCAN+rVV10 relaxation in VASP, with steps from PET-MAD (10 atoms): 394 s on 16 vCPUs (Intel Xeon).", "a search of the faces with the learned potential PET-MAD, 2 runs (30 atoms): 176 to 583 s each on 16 vCPUs (AMD EPYC, Intel Xeon).", "a film's r²SCAN+rVV10 relaxation in VASP, with steps from PET-MAD (30 atoms): 309 s on 16 vCPUs (AMD EPYC).", "relaxations with the learned potential PET-MAD (30 atoms): 32 s on 8 vCPUs (Intel Xeon).", "a film's single points in VASP, in r²SCAN+rVV10, r²SCAN, PBEsol and the LDA, with Bader's charges by critic2 (30 atoms): 259 s on 16 vCPUs (AMD EPYC).", "a film's one-shot HSE06 single point in VASP, after one in r²SCAN+rVV10 (30 atoms): 154 s on 16 vCPUs (Intel Xeon).", "a film's HSE06 single point in VASP, after one in r²SCAN+rVV10 (30 atoms): 613 s on 32 vCPUs (AMD EPYC).", "a crystal's single points in VASP, in r²SCAN+rVV10, r²SCAN, PBEsol and the LDA, with Bader's charges by critic2, 2 runs (10 atoms): 132 to 185 s each on 8 vCPUs (AMD EPYC).", "a crystal's one-shot HSE06 single point in VASP, after one in r²SCAN+rVV10, 3 runs (10 atoms): 91 to 212 s each on 8 vCPUs (AMD EPYC).", "a crystal's HSE06 single point in VASP, after one in r²SCAN+rVV10 (10 atoms): 283 s on 16 vCPUs (AMD EPYC).", "a crystal's single points in VASP, in r²SCAN+rVV10, r²SCAN, PBEsol and the LDA, with Bader's charges by critic2 (10 atoms): 132 s on 16 vCPUs (AMD EPYC).", "a crystal's HSE06 single point in VASP, after one in r²SCAN+rVV10, 2 runs (10 atoms): 512 to 780 s each on 32 vCPUs (AMD EPYC).", "a crystal's r²SCAN+rVV10 relaxation in VASP, with steps from PET-MAD (10 atoms): 409 s on 8 vCPUs (AMD EPYC)."]}